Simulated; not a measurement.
{"fragment": "Ni(cyclo[C(CHCH3)CHCHCHCH])", "formula": "NiC7H8", "face": "Ni₂Al₃(10-11)", "about": "Part of a network of reactions for the thermal atomic layer deposition of Ni2Al3 on itself. The slab was cut from the crystal at rev-vdW-DF2's lattice (a = 4.023, c = 4.895 Å), and is 8.5 Å thick, with its lowest 56% of atoms held and Al outermost. In rev-vdW-DF2 it had the lowest surface energy of 27 endings of 9 low-index faces that aren't polar, each in its smallest cell, at chemical potentials midway between those of the film's equilibria with its two neighbouring solids. In rev-vdW-DF2's tests of this slab with Cl, CO and an adatom, a finer k-mesh than the energies' moved an energy of adsorption by up to 0.01 eV (0.9%), a wider cell (where the site was the same) by 0.01 eV (0.9%), and more held layers by 0.04 eV (2.9%), where the percentages are of those energies' mean size.", "method": "Plane-wave PAW DFT. rev-vdW-DF2 made the structures and vibrations, from starts that learned potentials proposed, and r²SCAN+rVV10, optB88-vdW and RPBE are single points on those structures. optB88-vdW is close kin to rev-vdW-DF2, so their agreement shows little, and RPBE has no dispersion, so it binds large fragments too weakly. A star marks what is adsorbed. Each fragment is alone in its cell on a clean face, where a film that grows is crowded and rough. Energies are electronic, with no zero-point energy unless they say so. The slab is Al60Ni30, with its lowest 50 atoms held, in a cell of 1.21 nm² by 27.5 Å, with a dipole correction. Its k-mesh is 2×2 shifted for structures and 3×3 for energies, which are extrapolated from a Gaussian smearing of 0.2 eV. Each energy had a search for lower electronic states. rev-vdW-DF2's also tested for a magnet, and the other methods have spin only where it found one. Free molecules and solids were relaxed in rev-vdW-DF2 too, in cells and meshes of their own, and each method has one cutoff for them and the slab. Atoms count as bonded within 1.22 times the sum of their covalent radii plus 0.1 Å, and hollows of different stacking aren't told apart. Wavenumbers are with the slab held still, so by the reduced mass the stretch of a bond to one of its atoms is too low, by up to about half where that atom is much the lighter.", "search": "The learned potential PET-MAD relaxed 112 starts, which were made by docking it at random sites. It then tried 96 changes to the lowest. Another learned potential relaxed 144 more starts. DFT relaxed 5 of the proposed structures.", "known_errors": ["Against 9 binding energies of H, O and small molecules on Ru, Rh and Ir, derived from measurements, the mean absolute error was 0.33 eV (29% of the mean size) in rev-vdW-DF2, 0.49 (43%) in r²SCAN+rVV10, 0.33 (29%) in optB88-vdW and 0.29 (25%) in RPBE. In rev-vdW-DF2, all of them were too strong. RPBE's error is mostly that of NH₃ and two alkanes, which it binds too weakly or not at all. In rev-vdW-DF2, 7 differences between them of over 0.2 eV (0.61 on average) were 25% off, and 100% had the right sign. So rev-vdW-DF2 missed our pass mark (0.2 eV and 25%, with differences under 50% off and 85% right in sign). Trends between faces are barely tested. No measured case had a halogen, a precursor or a large ligand, or was on Mo or a compound.", "In all 26 whole reactions that were checked against tabulated enthalpies (of metal halides, carbonyls and RuO₄), all four methods put the way from the gaseous precursor to the film too far uphill, by a mean 1.6 to 1.9 eV a molecule (47% to 57% of the mean size). Their spread doesn't show this error, and how it's shared among the steps is unknown.", "A random 75 early fragments were searched again, about three times as hard and from another seed. In rev-vdW-DF2 that found a state over 0.1 eV lower (3% of a mean formation energy) in 6 of them, by at most 0.8 eV. The larger ones among them had had about 50 to 65 starts on PET-MAD, where later ones have 112."], "first_starts_that_became_something_else_on_PET-MAD": {"Ni([CH3][CH]1[C]2[CH][CH][CH]1[CH]2)*": 1}, "formation_energy_eV": {"reaction": "Ni(solid) + 7 CH4(g) → Ni(cyclo[C(CHCH3)CHCHCHCH])* + 10 H2(g)", "rev-vdW-DF2": 4.77, "r²SCAN+rVV10": 5.57, "optB88-vdW": 4.69, "RPBE": 6.57, "range": "1.88 eV, 35% of their mean size (0.88 eV without RPBE)", "signs": "agree"}, "in_rev-vdW-DF2": {"bonded": "Ni to 4 Al; C to 1 Al", "bonds_to_the_slab_Å": {"Ni1–Al(s)": [2.31, 2.41, 2.43, 2.47], "C6–Al(s)": [2.11]}, "own_bonds_Å": {"C2–C6": 1.54, "Ni1–C8": 2.31, "C6–C8": 1.49, "Ni1–C9": 2.17, "C8–C9": 1.44, "Ni1–C11": 2.09, "C9–C11": 1.43, "Ni1–C13": 2.08, "C11–C13": 1.43, "Ni1–C15": 2.16, "C8–C15": 1.45, "C13–C15": 1.44}, "bader_charge_e": -2.48, "bader_charges_e": {"Ni1": -1.52, "C2": 0.02, "C6": -0.51, "C8": -0.07, "C9": -0.14, "C11": -0.11, "C13": -0.11, "C15": -0.14}, "work_function_eV": {"clean": 3.87, "with_it": 3.64}, "largest_move_of_a_slab_atom_Å": 0.62, "poses_and_their_eV_above_it_on_the_structures_mesh": [["Ni to 4 Al; C to 1 Al", 0.0], ["Ni to 4 Al; C to 1 Al", 0.06], ["Ni to 4 Al; C to 1 Al (×3)", 0.49], ["Ni to 4 Al; C to 1 Al (×2)", 0.55]], "structure_Å": "Ni1 0.00 0.00 1.47; C2 1.08 -4.17 3.04; H3 2.06 -3.90 2.60; H4 0.98 -5.27 2.93; H5 1.14 -3.95 4.12; C6 -0.08 -3.44 2.35; H7 -1.03 -3.84 2.75; C8 -0.07 -1.98 2.66; C9 -1.21 -1.13 2.88; H10 -2.25 -1.44 2.77; C11 -0.78 0.14 3.40; H12 -1.43 0.94 3.74; C13 0.65 0.12 3.45; H14 1.29 0.91 3.84; C15 1.08 -1.15 2.95; H16 2.12 -1.49 2.93; Al(s) -1.67 1.20 0.09; Al(s) 1.70 -0.83 -0.02; Al(s) 0.95 1.76 0.08; Al(s) -0.96 -1.36 -0.12; Al(s) -0.22 -4.09 0.35"}, "run_times": ["a search for a fragment's poses with the learned potential PET-MAD (106 atoms): 1,151 s on 16 vCPUs (AMD EPYC).", "relaxations with a learned potential, and not DFT (106 atoms): 31 s on one shared H100.", "rev-vdW-DF2 relaxation of a slab, 6 runs (90 to 106 atoms): 31 to 540 s each on 16 vCPUs (AMD EPYC, Intel Xeon).", "rev-vdW-DF2 single point on a slab, with a search for lower electronic states, 3 runs (90 to 106 atoms): 22 to 587 s each on 16 vCPUs (AMD EPYC, Intel Xeon).", "r²SCAN+rVV10 single point on a slab, with a search for lower electronic states, 2 runs (90 to 106 atoms): 209 to 296 s each on 16 vCPUs (Intel Xeon).", "optB88-vdW single point on a slab, with a search for lower electronic states, 2 runs (90 to 106 atoms): 100 to 123 s each on 16 vCPUs (AMD EPYC, Intel Xeon).", "RPBE single point on a slab, with a search for lower electronic states, 2 runs (90 to 106 atoms): 39 to 205 s each on 16 vCPUs (AMD EPYC, Intel Xeon).", "rev-vdW-DF2 force constants of an adsorbate by finite differences in the DFT code, 3 runs (106 atoms): 471 to 818 s each on 16 vCPUs (AMD EPYC, Intel Xeon)."]}